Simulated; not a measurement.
{"formula": "Zr2PdAl6", "space_group": "P-3m1", "property": "plasma frequency and Fermi velocity", "method": {"name": "r²SCAN", "program": "The DFT code and BoltzTraP2 26.3.1", "known_error": "In our tests on 28 metals, its plasma frequencies missed the measured ones by 13% in the median and were mostly too high, most of all in the magnets Fe and FeSn, at 1.7 and 2.6 times the measured."}, "notes": ["BoltzTraP2 interpolated the bands from 1156 irreducible k-points. The sums over the Fermi surface are at 300 K, without spin–orbit coupling. The plasma frequency is Drude's, unscreened. All electrons are taken to have one mean free path λ, which isn't calculated. Correlations that make electrons heavier are left out."], "values": {"plasma_frequency_eV": 3.03, "rms_fermi_velocity_1e5_m_per_s": 5.16, "resistivity_times_mean_free_path_1e-16_ohm_m2": 30.2, "lowest_plasma_frequency_eV": 2.63, "highest_plasma_frequency_eV": 3.69, "resistivity_times_mean_free_path_along_best_axis_1e-16_ohm_m2": 20.7, "resistivity_times_mean_free_path_along_worst_axis_1e-16_ohm_m2": 39.2}, "structure": {"cell": {"a": 5.638, "c": 5.597}, "sites": [["Zr", "2d", "1/3", "2/3", 0.1313], ["Pd", "1a", 0, 0, 0], ["Al", "6i", 0.1768, 0.8232, 0.6811]], "relaxed_in": "r²SCAN", "starting_structure": "a calculated one from the Alexandria database"}, "ground_state": {"method": "r²SCAN", "program": "dft", "energy_above_hull_meV_per_atom": 85, "magnetic_order": "none"}, "notes_on_the_results": {"notes": ["The plasma frequency is 2.63 eV in the ab plane and 3.69 along c, with a root mean square of 3.03. On their own k-mesh, these sums have 0.23 states per eV and atom at the Fermi level.", "The resistivity times λ is 39.2 × 10⁻¹⁶ Ω m² in the ab plane and 20.7 along c, with a harmonic mean of 30.2."]}, "run_times": {"this_property": ["r²SCAN single point with band energies (9 atoms, 336 k-points, bands at 70 k-points): 10 s on 4 vCPUs (AMD EPYC).", "r²SCAN single point with band energies, 6 runs (9 atoms, 336 k-points): from 6 s (bands at 320 k-points) to 15 s (bands at 1,156 k-points) on 16 vCPUs (AMD EPYC), summing to 57 s.", "BoltzTraP2, band interpolation and Boltzmann transport, 4 runs (9 atoms, 4 bands): from 6 s (70 irreducible k-points) to 11 s (1,156 irreducible k-points) on 4 vCPUs (Intel Xeon), summing to 29 s.", "Together these used 18 vCPU-minutes."]}}